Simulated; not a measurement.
{"formula": "YZrF7", "space_group": "P2_1", "property": "Seebeck coefficient against doping and temperature", "of": {"carriers": "holes"}, "method": {"name": "Boltzmann equation at a constant relaxation time, on r²SCAN's bands with spin–orbit coupling", "program": "The DFT code and BoltzTraP2 26.3.1", "known_error": "In our only tests with gaps over 1 eV in r²SCAN, on three oxides and TiCoSb, whose gaps reach 2.2 eV, it fell short of all 14 measured coefficients, typically by a third. Our checks add no k-points between the lines that a note describes, so a value can occasionally be off by several times what they show, above all where many bands cross near an edge, as in a supercell."}, "notes": ["Each mass is that of one parabolic band with as many holes and the same conductivity or Seebeck coefficient.", "While one sign of carrier conducts, the coefficient depends on how the relaxation time changes with energy, and not on its length. The second set of values has scattering in proportion to the density of states, which in doped crystals missed measurements by more, nearly always falling short, and sometimes had the wrong sign.", "Doping only moves the Fermi level in the static crystal's bands, which is crude at 10²¹ per cm³. Phonon drag and polarons are left out, and whether the crystal can be so doped or so heated isn't calculated.", "The remaining notes are on the crystal's structure and ground state.", "The gap of a halide in r²SCAN is typically 25 to 35% too narrow, by our tests."], "caution": "Some of these results are doubtful; see the notes after them.", "values": {"net_doping_per_cm3": [1e+18, 1e+19, 1e+20, 1e+21], "seebeck_coefficient_microvolt_per_K": {"300 K": [760, 561, 362, 158], "600 K": [800, 602, 403, 202], "900 K": [844, 646, 448, 251]}, "seebeck_coefficient_with_scattering_by_density_of_states_microvolt_per_K": {"300 K": [765, 566, 367, 162], "600 K": [814, 616, 418, 219], "900 K": [887, 689, 491, 298]}, "seebeck_coefficient_by_axis_microvolt_per_K": {"best conducting": {"300 K": [760, 561, 362, 157], "600 K": [796, 597, 399, 197], "900 K": [839, 640, 442, 245]}, "second": {"300 K": [763, 565, 368, 193], "600 K": [853, 655, 456, 260], "900 K": [883, 685, 486, 288]}, "third": {"300 K": [737, 539, 341, 152], "600 K": [851, 653, 456, 266], "900 K": [952, 754, 556, 365]}}, "conductivity_over_relaxation_time_1e18_per_ohm_m_s": {"300 K": [0.0014, 0.014, 0.14, 1.3], "600 K": [0.00083, 0.0083, 0.082, 0.75], "900 K": [0.0006, 0.006, 0.06, 0.56]}, "conductivity_over_relaxation_time_by_axis_1e18_per_ohm_m_s": {"best conducting": {"300 K": [0.0041, 0.041, 0.4, 3.6], "600 K": [0.0023, 0.023, 0.23, 2.1], "900 K": [0.0016, 0.016, 0.16, 1.5]}, "second": {"300 K": [0.00021, 0.0021, 0.02, 0.17], "600 K": [0.00016, 0.0016, 0.016, 0.16], "900 K": [0.00015, 0.0015, 0.015, 0.14]}, "third": {"300 K": [4.6e-05, 0.00046, 0.0045, 0.034], "600 K": [3e-05, 0.0003, 0.003, 0.028], "900 K": [3.1e-05, 0.00031, 0.0031, 0.031]}}, "fermi_level_below_the_valence_band_top_eV": {"300 K": [-0.19, -0.13, -0.07, 0.0], "600 K": [-0.42, -0.3, -0.18, -0.06], "900 K": [-0.66, -0.48, -0.3, -0.12]}, "conductivity_mass_in_electron_masses": {"300 K": [20, 20, 20, 22], "600 K": [34, 34, 34, 38], "900 K": [47, 47, 47, 51]}, "seebeck_mass_in_electron_masses": {"300 K": [7.9, 7.9, 7.7, 6.6], "600 K": [5.4, 5.4, 5.3, 4.9], "900 K": [5.0, 5.0, 5.0, 4.9]}, "highest_power_factor_over_relaxation_time_1e10_W_per_m_K2_s": {"300 K": 3.4, "600 K": 3.1, "900 K": 3.5}, "doping_at_that_power_factor_per_cm3": {"300 K": 6e+20, "600 K": 1e+21, "900 K": 1e+21}, "seebeck_coefficient_at_that_power_factor_microvolt_per_K": {"300 K": 200, "600 K": 202, "900 K": 251}, "gap_of_these_bands_eV": 6.87}, "structure": {"cell": {"a": 6.038, "b": 5.767, "c": 8.218, "beta": 103.09}, "sites": [["Y", "2a", 0.1521, 0, 0.1869], ["Zr", "2a", 0.316, 0.9925, 0.7258], ["F", "2a", 0.0378, 0.2933, 0.0179], ["F", "2a", 0.0686, 0.2314, 0.7087], ["F", "2a", 0.1004, 0.721, 0.7095], ["F", "2a", 0.2657, -0.0017, 0.4759], ["F", "2a", 0.3626, 0.9909, 0.9755], ["F", "2a", 0.4375, 0.2535, 0.265], ["F", "2a", 0.4311, 0.7294, 0.2541]], "relaxed_in": "r²SCAN", "starting_structure": "a calculated one from the Materials Project"}, "ground_state": {"method": "r²SCAN", "program": "dft", "energy_above_hull_meV_per_atom": 19, "magnetic_order": "none"}, "notes_on_the_results": {"notes": ["The holes are so heavy that they may hop rather than move in bands, which the calculation assumes.", "The bands have a gap of 6.87 eV, against a gap of 6.87 eV without spin–orbit coupling.", "Within 0.3 eV of their top, the valence bands have maxima at the zone-boundary point k = (0.5, 0, −0.5) (one valley), at the zone-boundary point k = (0, 0.5, 0.5) (one valley, 0.10 eV lower) and at Γ (one valley, 0.21 eV lower). Here k is in the reciprocal axes of the conventional cell. Valleys with a barrier of under 15 meV between them count as one. Where two bands cross, the interpolation can make the crossing look like a valley.", "The sums count the calculated bands' states within 1.2 eV of the band edges, with BoltzTraP2's limit on the Fermi function's argument (fd._FD_XMAX) set to 60. For the second set, our script finds the mean squared velocity at each energy in bins of 0.005 meV, on up to eight randomly shifted k-meshes.", "BoltzTraP2 interpolated the bands from 200 k-points that symmetry leaves distinct, and misses further points near the edges by about 1 meV. The crystal's lattice planes lie up to 8.0 Å apart, so each k-point near a band edge was put on a line of 16 across the zone, at right angles to those planes. As a check, the sums were repeated with lines of half as many, and with a Fourier series that is smoother from one line to the next, each time with other random shifts. That changes the given tables of Seebeck coefficients and conductivities by 2% or less, with a coefficient's size taken as at least 86 μV/K and at most 500.", "The values without an axis are for grains of all orientations side by side. In so low a symmetry the axes are the conductivity's principal ones, which are found anew at each doping and temperature. It can conduct under 5% as well along the second and along the third as it does at best, so the coefficient there is of little use.", "The highest power factor is sought among the dopings of 10¹⁷ to 10²¹ per cm³ that give the coefficient the carriers' own sign, and leave the Fermi level within 0.5 eV of the gap. At 600 and 900 K it is still rising at one of those limits.", "The remaining notes are on the crystal's structure and ground state.", "Another structure of this formula, one built by analogy in space group P2_1/c, lies 5 meV per atom below the crystal."]}, "run_times": {"this_property": ["r²SCAN+SOC single point with band energies, 2 runs (18 atoms, 36 k-points): 36 s (bands at 55 k-points) and 64 s (bands at 49 k-points) on 16 vCPUs (Intel Xeon).", "r²SCAN+SOC single point with band energies (18 atoms, 36 k-points, bands at 142 k-points): 2.7 min on 16 vCPUs (Intel Xeon).", "BoltzTraP2, band interpolation and Boltzmann transport, 3 runs (18 atoms, 44 bands): from 69 s (104 irreducible k-points) to 1.7 min (200 irreducible k-points) on 4 vCPUs (AMD EPYC), summing to 4.1 min.", "BoltzTraP2, band interpolation and search for valleys (18 atoms, 44 bands, 64 irreducible k-points): 3 s on 4 vCPUs (AMD EPYC).", "Together these used 87 vCPU-minutes."]}}